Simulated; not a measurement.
{"formula": "Rb2SnVI6", "space_group": "Fm-3m", "property": "band gap", "method": {"name": "HSE06, without phonons or spin–orbit coupling, but for the values that name the coupling", "program": "dft", "known_error": "In our tests on 44 magnetic insulators of 3d metals, HSE06 missed the measured gap, mostly an edge of absorption, by 0.7 eV on average, and was usually too wide."}, "notes": ["Whether the gap is direct is judged in the zone of the magnetic cell, which is twice as large as the crystal's primitive cell and folds its bands.", "Excitations within a partly filled d shell can absorb light far below this gap.", "That is with the moments along c, and is only an estimate, since a magnet's band edges may be other states in the two methods.", "The remaining notes are on the crystal's structure and ground state.", "r²SCAN+U+rVV10 can choose the wrong magnetic order, or give one to a crystal that really has none."], "values": {"band_gap_eV": 2.99, "gap_type": "indirect, but nearly direct", "least_direct_gap_eV": 3.01, "band_gap_with_spin_orbit_eV": 2.93, "sizes_of_the_largest_moments_within_atomic_spheres_μB": {"V": 2.7}}, "structure": {"cell": {"a": 11.852}, "sites": [["Rb", "8c", 0.25, 0.25, 0.25], ["Sn", "4a", 0, 0, 0], ["V", "4b", 0.5, 0.5, 0.5], ["I", "24e", 0.2596, 0, 0]], "relaxed_in": "r²SCAN+U+rVV10 (U = 1 eV on V)", "starting_structure": "a calculated one from the Alexandria database"}, "ground_state": {"method": "r²SCAN+U+rVV10", "program": "dft", "energy_above_hull_meV_per_atom": 82, "band_gap_eV": 2.28, "band_gap_with_spin_orbit_eV": 2.22, "magnetic_order": "antiferromagnetic"}, "notes_on_the_results": {"notes": ["The gap with spin–orbit coupling is HSE06's, less the 0.06 eV that the coupling takes from the gap in r²SCAN+U+rVV10 on this structure."]}, "run_times": {"this_property": ["HSE06 single point with band energies (20 atoms, 16 k-points, bands at 4 k-points, spin-polarised): 52 s on 32 vCPUs (AMD EPYC)."]}}